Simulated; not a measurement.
{"material": "amorphous SiO₂/largely crystalline HfO₂ with an oxide layer of 75% P and 25% Ta", "family": "dipole layers between amorphous silica and largely crystalline hafnia", "design": {"dopant": "Ta", "codopant": "P", "share": 75}, "added_cations_1e14_per_cm2": {"P": 5.44, "Ta": 1.81}, "method": "Learned potentials made this structure. NEP89 quenched the two films, and PET-MAD relaxed them, and then, with every mass set to 25 u, melted the middle of the stack at 5000 K, held it at 3200 K for 4.5 ps, cooled it to 1400 K in 9 ps and then to 100 K, and relaxed it. r²SCAN at 500 eV (PAW, Γ point, dipole correction) then relaxed it for up to 12 steps, towards 0.12 eV/Å. Atoms tagged 0 stayed where the potentials put them, and those tagged 2 moved as one body. The undoped stacks' and crystalline oxides' values were calculated beforehand in the DFT code, with the same PAW files. A threshold shift is the vacuum step of a blank, which is the same stack with a layer of HfO₂, less this stack's. In trials with P alone, no chain of bonds joined the silica to the hafnia in 3 of 16 cells. The shift of such a cell is that of two separate faces with the oxide between them, and not of a bonded gate stack.", "check_against_measurements": "This method missed its check: for six elements, differences between mean shifts were 0.32 V off, where 0.25 was allowed and predicting no change gives 0.44. That supports a large change's direction, and not its size. The other quantities are unchecked.", "limits": "There is no silicon channel, gate metal or fixed charge, and the layer was put at the interface by hand. The potentials have no explicit long-range electrostatics. PET-MAD's energies favour large dipoles more than r²SCAN's do, so it probably exaggerates differences between layers. The slab's free faces can set its gap. The melt's height is fixed by an assumed volume for each oxide, which the added thickness mostly repeats.", "note": "This is one small glass. Its step scatters from glass to glass by 0.6 to 1.2 V, depending on the layer, so only the mean of many is a prediction. A state's shares are as the DFT code divides it among the atoms, and another division would give other shares.", "zero_of_the_shifts": "The blank only adds HfO₂ to HfO₂, which should shift nothing, yet its vacuum step lies 0.26 ± 0.05 V from that of the stack with no layer, for an unknown cause. So the zero of these shifts is unsure by about that much, and those from the blank were mostly more negative than the measured ones.", "r2SCAN": {"vacuum_step_hafnia_less_silica_eV": -1.671, "slab_gap_eV": 3.871, "highest_filled_state_shares": {"O": 0.93, "Si": 0.0, "Hf": 0.02, "P": 0.05, "Ta": 0.0}, "lowest_empty_state_shares": {"O": 0.37, "Si": 0.0, "Hf": 0.21, "P": 0.01, "Ta": 0.41}, "threshold_shift_V": 0.696, "largest_force_left_eV_per_angstrom": 0.113, "dopants": {"P": {"effective_coordination_number": 3.88, "oxygen_bond_angstrom": 1.537, "share_of_its_oxygens_on_Si": 0.0, "share_of_its_oxygens_on_Hf": 0.62}, "Ta": {"effective_coordination_number": 5.68, "oxygen_bond_angstrom": 1.974, "share_of_its_oxygens_on_Si": 0.17, "share_of_its_oxygens_on_Hf": 0.5}}, "Si_O_Si_bridges": 47, "oxygens_on_one_Si": 2, "O_O_bonds": 0}, "structure_from_the_learned_potentials": {"cell_angstrom": [10.5, 10.5, 30.0], "elements": "O O O O O O Si O Si Si Si O O O O O Si Si Si O O O O O O Si Si Si O O O Si O O O O Si O O O O Si O O O O Si Si O O Si Si O O Si O O O O O Si Si Si Si O O O Si O O O Si O O Hf O O Hf O Hf O O O Hf O Hf O O O O Hf O Hf Hf Hf Hf O O O O O O Hf O O O Hf O Hf O O O O Hf O O Hf Hf O O O Hf O O Hf O Hf O O O Hf Hf O O O Hf Hf O O O O Hf O O P O Ta Ta O O P O O O O O P O P O O O O O P O O O O O P O", "tags": "1011100110110100010100100110001000010111100100001000111100111110010101012111221222212211122121112112112221111211222212122112211221112212211122211111111111111111111111111111", "positions_angstrom": [[7.769, 2.647, 9.588], [5.072, 6.774, 6.313], [5.856, 5.731, 9.5], [7.973, 4.414, 11.528], [1.082, 8.159, 11.798], [7.881, 7.636, 5.976], [1.552, 8.604, 6.319], [5.831, 8.27, 10.554], [4.306, 5.267, 9.589], [4.148, 9.952, 6.151], [8.315, 0.181, 11.493], [3.757, 6.206, 10.822], [2.979, 3.093, 6.221], [3.697, 1.855, 12.216], [3.766, 5.393, 8.043], [9.77, 1.144, 8.408], [4.413, 2.364, 6.452], [5.878, 8.925, 12.031], [8.202, 1.289, 8.812], [4.099, 3.739, 10.141], [1.189, 4.68, 7.802], [5.832, 3.13, 6.144], [1.914, 0.044, 11.968], [2.469, 7.542, 7.183], [9.342, 5.638, 5.255], [0.857, 6.616, 11.432], [3.472, 0.35, 11.675], [9.357, 4.074, 5.702], [6.7, 7.83, 8.168], [0.802, 9.751, 7.182], [1.09, 6.488, 9.808], [0.252, 5.694, 8.663], [4.373, 0.968, 5.604], [9.897, 6.681, 7.663], [2.63, 5.498, 5.72], [8.01, 6.838, 10.273], [3.447, 0.871, 8.605], [8.394, 1.749, 11.921], [0.687, 9.828, 9.743], [6.021, 2.734, 11.622], [9.875, 6.148, 11.852], [7.42, 2.819, 6.424], [1.883, 1.278, 8.422], [4.114, 4.316, 12.663], [0.444, 3.66, 5.614], [4.423, 2.023, 8.04], [1.805, 4.212, 6.346], [0.62, 0.262, 8.422], [7.095, 9.962, 12.232], [3.784, 10.035, 7.744], [9.432, 7.019, 6.123], [6.34, 7.835, 6.59], [4.474, 9.724, 12.273], [9.652, 4.878, 9.546], [6.58, 7.18, 9.63], [1.808, 5.687, 12.344], [8.34, 2.939, 5.016], [7.462, 1.465, 7.357], [6.207, 7.717, 13.079], [3.797, 0.464, 10.102], [4.473, 3.141, 11.629], [8.836, 5.546, 10.782], [3.42, 5.749, 12.374], [3.541, 6.37, 6.768], [8.438, 3.956, 7.1], [7.949, 0.084, 9.875], [2.795, 9.296, 5.446], [7.546, 2.909, 11.17], [5.598, 9.187, 6.026], [9.74, 10.038, 11.881], [0.24, 7.899, 5.579], [0.715, 9.654, 11.348], [7.772, 3.155, 22.966], [5.479, 0.71, 15.92], [2.324, 6.542, 20.856], [3.624, 4.934, 21.24], [7.772, 10.156, 22.967], [3.934, 1.401, 23.463], [1.1, 4.822, 21.239], [1.268, 6.65, 24.558], [7.816, 1.403, 24.923], [10.3, 6.652, 23.164], [10.3, 3.152, 23.166], [7.441, 10.211, 20.882], [2.563, 4.901, 24.934], [1.269, 3.15, 24.559], [8.873, 8.243, 21.26], [2.188, 7.834, 17.001], [6.338, 8.458, 21.122], [7.816, 4.902, 24.921], [6.523, 3.149, 24.553], [3.69, 8.313, 21.172], [9.186, 4.901, 23.451], [2.429, 3.231, 20.849], [7.833, 6.914, 17.497], [5.018, 8.504, 19.508], [0.122, 1.4, 24.979], [9.416, 2.821, 20.233], [3.217, 10.343, 15.979], [5.376, 1.4, 24.984], [1.285, 1.333, 20.758], [6.171, 10.214, 19.295], [1.269, 10.149, 24.559], [0.122, 4.902, 24.98], [2.522, 6.654, 22.977], [7.879, 9.985, 15.932], [2.252, 3.238, 17.468], [0.848, 6.573, 19.447], [1.622, 9.882, 17.101], [10.298, 10.15, 23.168], [6.445, 7.057, 19.028], [10.419, 9.722, 16.17], [5.047, 10.15, 23.171], [6.523, 6.649, 24.552], [2.563, 1.404, 24.936], [5.376, 8.399, 24.984], [10.35, 1.475, 19.26], [9.186, 1.401, 23.451], [3.63, 2.747, 19.168], [2.521, 3.155, 22.976], [7.773, 6.654, 22.966], [7.568, 6.761, 20.858], [8.715, 5.134, 21.348], [2.564, 8.403, 24.933], [3.935, 8.4, 23.462], [9.27, 10.496, 20.234], [10.037, 4.705, 19.889], [5.376, 4.9, 24.984], [7.815, 8.402, 24.921], [8.947, 8.734, 17.902], [2.26, 10.07, 20.869], [10.235, 8.246, 19.71], [0.122, 8.399, 24.981], [5.047, 3.15, 23.171], [4.344, 6.691, 16.388], [6.523, 10.149, 24.553], [9.186, 8.4, 23.451], [1.132, 8.401, 21.201], [4.006, 2.73, 16.397], [8.904, 6.536, 19.297], [5.047, 6.649, 23.17], [3.934, 4.9, 23.463], [2.521, 10.156, 22.977], [1.053, 9.692, 19.017], [7.058, 4.359, 15.767], [6.442, 2.895, 15.756], [4.953, 1.312, 19.747], [5.485, 7.084, 14.704], [0.586, 3.948, 16.187], [1.451, 1.381, 17.548], [3.163, 6.705, 17.373], [9.542, 6.058, 16.536], [4.981, 8.998, 14.907], [4.936, 9.139, 17.392], [6.95, 7.414, 15.846], [6.372, 1.475, 20.955], [4.654, 9.845, 16.109], [1.179, 3.456, 19.133], [5.368, 2.116, 16.592], [3.922, 6.625, 13.616], [2.61, 5.286, 17.41], [6.353, 5.13, 14.673], [3.588, 7.023, 18.873], [5.821, 2.032, 18.027], [9.748, 4.542, 16.579], [3.762, 1.438, 21.344], [6.935, 4.999, 17.123], [9.353, 4.041, 17.954], [8.588, 4.023, 15.506], [3.706, 10.286, 19.417], [9.012, 9.999, 16.85], [9.204, 0.767, 17.692]]}, "structure_after_r2SCAN": {"cell_angstrom": [10.5, 10.5, 30.0], "elements": "O O O O O O Si O Si Si Si O O O O O Si Si Si O O O O O O Si Si Si O O O Si O O O O Si O O O O Si O O O O Si Si O O Si Si O O Si O O O O O Si Si Si Si O O O Si O O O Si O O Hf O O Hf O Hf O O O Hf O Hf O O O O Hf O Hf Hf Hf Hf O O O O O O Hf O O O Hf O Hf O O O O Hf O O Hf Hf O O O Hf O O Hf O Hf O O O Hf Hf O O O Hf Hf O O O O Hf O O P O Ta Ta O O P O O O O O P O P O O O O O P O O O O O P O", "tags": "1011100110110100010100100110001000010111100100001000111100111110010101012111221222212211122121112112112221111211222212122112211221112212211122211111111111111111111111111111", "positions_angstrom": [[7.733, 2.638, 9.585], [5.072, 6.774, 6.313], [5.852, 5.763, 9.514], [7.966, 4.427, 11.511], [1.109, 8.164, 11.79], [7.881, 7.636, 5.976], [1.552, 8.604, 6.319], [5.86, 8.276, 10.616], [4.304, 5.303, 9.592], [4.148, 9.952, 6.151], [8.337, 0.198, 11.482], [3.748, 6.258, 10.812], [2.979, 3.093, 6.221], [3.636, 1.957, 12.205], [3.766, 5.393, 8.043], [9.77, 1.144, 8.408], [4.413, 2.364, 6.452], [5.849, 9.03, 12.049], [8.202, 1.289, 8.812], [4.121, 3.781, 10.155], [1.189, 4.68, 7.802], [5.832, 3.13, 6.144], [1.895, 0.089, 11.966], [2.469, 7.542, 7.183], [9.342, 5.638, 5.255], [0.855, 6.624, 11.413], [3.439, 0.447, 11.672], [9.357, 4.074, 5.702], [6.7, 7.83, 8.168], [0.802, 9.751, 7.182], [1.088, 6.502, 9.791], [0.252, 5.694, 8.663], [4.373, 0.968, 5.604], [9.897, 6.681, 7.663], [2.63, 5.498, 5.72], [8.025, 6.849, 10.251], [3.447, 0.871, 8.605], [8.419, 1.769, 11.899], [0.697, 9.826, 9.74], [6.018, 2.741, 11.657], [9.869, 6.178, 11.835], [7.42, 2.819, 6.424], [1.883, 1.278, 8.422], [4.172, 4.42, 12.672], [0.444, 3.66, 5.614], [4.423, 2.023, 8.04], [1.805, 4.212, 6.346], [0.62, 0.262, 8.422], [7.117, 10.0, 12.23], [3.784, 10.035, 7.744], [9.432, 7.019, 6.123], [6.34, 7.835, 6.59], [4.469, 9.854, 12.253], [9.66, 4.871, 9.549], [6.584, 7.205, 9.644], [1.791, 5.642, 12.284], [8.34, 2.939, 5.016], [7.462, 1.465, 7.357], [5.996, 7.963, 13.254], [3.789, 0.511, 10.107], [4.485, 3.211, 11.652], [8.838, 5.555, 10.77], [3.395, 5.806, 12.362], [3.541, 6.37, 6.768], [8.438, 3.956, 7.1], [7.964, 0.079, 9.87], [2.795, 9.296, 5.446], [7.536, 2.918, 11.169], [5.598, 9.187, 6.026], [9.751, 10.037, 11.877], [0.24, 7.899, 5.579], [0.727, 9.66, 11.343], [7.255, 3.703, 23.077], [4.979, 1.152, 15.947], [1.84, 7.072, 20.973], [3.133, 5.469, 21.348], [7.254, 10.704, 23.078], [3.416, 1.949, 23.574], [0.62, 5.339, 21.348], [0.75, 7.198, 24.67], [7.298, 1.951, 25.035], [9.782, 7.2, 23.276], [9.782, 3.7, 23.278], [6.953, 10.707, 20.987], [2.045, 5.449, 25.046], [0.751, 3.698, 24.67], [8.358, 8.782, 21.358], [1.717, 8.332, 17.111], [5.829, 8.957, 21.236], [7.298, 5.45, 25.033], [6.005, 3.697, 24.664], [3.181, 8.842, 21.267], [8.668, 5.449, 23.562], [1.957, 3.749, 20.948], [7.39, 7.379, 17.623], [4.54, 9.008, 19.606], [-0.396, 1.948, 25.09], [8.945, 3.336, 20.395], [2.724, 10.765, 16.012], [4.858, 1.948, 25.096], [0.797, 1.852, 20.84], [5.688, 10.702, 19.41], [0.751, 10.697, 24.67], [-0.396, 5.45, 25.092], [2.004, 7.202, 23.088], [7.409, 10.456, 16.026], [1.8, 3.731, 17.573], [0.386, 7.113, 19.565], [1.142, 10.386, 17.192], [9.781, 10.698, 23.279], [5.987, 7.578, 19.126], [9.948, 10.212, 16.264], [4.529, 10.698, 23.283], [6.005, 7.197, 24.663], [2.045, 1.952, 25.047], [4.858, 8.947, 25.095], [9.854, 2.014, 19.352], [8.668, 1.949, 23.562], [3.173, 3.275, 19.273], [2.003, 3.703, 23.087], [7.256, 7.202, 23.077], [7.08, 7.269, 20.972], [8.244, 5.668, 21.476], [2.046, 8.951, 25.044], [3.417, 8.948, 23.573], [8.783, 11.027, 20.339], [9.563, 5.21, 20.021], [4.858, 5.448, 25.095], [7.297, 8.95, 25.032], [8.483, 9.211, 17.999], [1.76, 10.595, 20.967], [9.754, 8.766, 19.828], [-0.396, 8.947, 25.092], [4.529, 3.698, 23.283], [3.85, 7.155, 16.462], [6.005, 10.697, 24.664], [8.669, 8.948, 23.562], [0.614, 8.944, 21.333], [3.531, 3.179, 16.469], [8.439, 7.025, 19.426], [4.529, 7.197, 23.281], [3.416, 5.448, 23.574], [2.003, 10.704, 23.088], [0.588, 10.192, 19.117], [6.63, 4.781, 15.932], [6.0, 3.323, 15.893], [4.469, 1.814, 19.852], [5.078, 7.473, 14.82], [0.144, 4.396, 16.295], [0.994, 1.874, 17.664], [2.685, 7.196, 17.47], [9.099, 6.481, 16.7], [4.516, 9.392, 14.972], [4.448, 9.634, 17.47], [6.518, 7.842, 15.977], [5.886, 1.974, 21.061], [4.164, 10.273, 16.15], [0.72, 3.966, 19.243], [4.882, 2.538, 16.66], [3.728, 6.77, 13.602], [2.124, 5.782, 17.529], [5.957, 5.545, 14.824], [3.136, 7.518, 18.961], [5.317, 2.42, 18.097], [9.308, 4.968, 16.717], [3.264, 1.967, 21.451], [6.506, 5.426, 17.287], [8.933, 4.438, 18.091], [8.155, 4.433, 15.663], [3.223, 10.804, 19.517], [8.54, 10.479, 16.944], [8.727, 1.244, 17.79]]}, "run_times": ["melt and quench of 2 cells with the learned potential PET-MAD, 64 runs (172 atoms): 2,113 to 5,304 s each on 4 vCPUs (AMD EPYC, Intel Xeon).", "r²SCAN relaxation, 128 runs (172 atoms): 117 to 1,075 s each on 16 vCPUs (AMD EPYC, Intel Xeon).", "HSE06 single point, 4 runs (172 atoms): 440 to 732 s each on 16 vCPUs (AMD EPYC, Intel Xeon)."]}